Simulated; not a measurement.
{"formula": "SrNi2Sb2", "space_group": "I4/mmm", "property": "electron–phonon coupling and superconductivity", "method": {"name": "An attempt at harmonic phonons and their coupling to the electrons by linear response in PBEsol, with spin–orbit coupling", "program": "dft", "known_error": "In our tests on 11 heavy superconductors it gave 0.4 to 3.4 times the measured transition temperatures, and typically 0.8 times."}, "notes": ["The second relaxation has no spin–orbit coupling.", "It's in PBEsol since we don't run r²SCAN's linear response with spin–orbit coupling."], "values": {"electron_phonon_coupling_lambda": null, "superconducting_temperature_K": null}, "structure": {"cell": {"a": 4.433, "c": 10.82}, "sites": [["Sr", "2a", 0, 0, 0], ["Ni", "4d", 0, 0.5, 0.25], ["Sb", "4e", 0, 0, 0.359]], "relaxed_in": "r²SCAN", "starting_structure": "a calculated one from the Materials Project"}, "ground_state": {"method": "r²SCAN", "program": "dft", "energy_above_hull_meV_per_atom": 12, "magnetic_order": "none"}, "notes_on_the_results": {"notes": ["No value is given. In PBEsol it has an imaginary harmonic phonon, of 6.9i meV at Γ. The crystal may distort, or be held by its atoms' own motion, or the functional may be wrong. Over the two modes of that frequency, Ni has 66% of the atoms' mean square displacement and Sb 34%. That displacement is 100% in the plane of a and b. Of the mean square motion between Ni and its nearest neighbours (Sb), 2% is along the bonds and the rest across them. For the linear response, the crystal was first relaxed again in PBEsol, where its volume is 2.8% smaller.", "The remaining notes are on the crystal's structure and ground state.", "The crystal lies 12 meV per atom above another structure of this formula, one from our own calculations in space group C2/m."]}, "run_times": {"this_property": ["PBEsol single point, 2 runs (5 atoms): 4 s (75 k-points) and 8 s (864 k-points) on 4 vCPUs (AMD EPYC).", "PBEsol relaxation (5 atoms, 400 k-points, 6 steps): 10 s on 4 vCPUs (AMD EPYC).", "PBEsol+SOC DFPT electron–phonon coupling with its ground state, Boltzmann resistivity and Eliashberg equations, stopped early after an imaginary phonon (5 atoms, 432 k-points, 16-point q-mesh): 3.1 min on 60 vCPUs (Intel Xeon).", "Together these used 3.1 vCPU-hours."]}}